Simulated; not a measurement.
{"step": "Ru(CH2CHCHCH2)(CO)3* → Ru(CH2CHCHCH2)(CO)2* + CO*", "covered_by": "CH2CHCHCH2*, 3 in the cell, or 1.9 a nm²", "face": "Ru(0001)", "about": "Part of a network of reactions for the thermal atomic layer deposition of Ru on itself. The slab was cut from the crystal at rev-vdW-DF2's lattice (a = 2.711, c = 4.276 Å), and is 6.4 Å thick, with its lowest 50% of atoms held. In rev-vdW-DF2's tests of this slab with Cl, CO and an adatom, a finer k-mesh than the energies' moved an energy of adsorption by up to 0.01 eV (0.5%), a wider cell (where the site was the same) by 0.01 eV (0.6%), and more held layers by 0.07 eV (3.3%), where the percentages are of those energies' mean size.", "method": "Plane-wave PAW DFT in our DFT code. rev-vdW-DF2 made the structures and vibrations, from starts that learned potentials proposed, and r²SCAN+rVV10, optB88-vdW and RPBE are single points on those structures. optB88-vdW is close kin to rev-vdW-DF2, so their agreement shows little. RPBE has no dispersion, so it binds large fragments too weakly, to the slab and to each other. A star marks what is adsorbed. Energies are electronic, with no zero-point energy unless they say so. PET-MAD ran with D3 dispersion. The slab is Ru100, with its lowest 50 atoms held, in a cell of 1.59 nm² by 25 Å, with a dipole correction. Its k-mesh is 2×2 shifted for structures and 3×3 shifted for energies, which are extrapolated from a Gaussian smearing of 0.2 eV. Each energy had a search for lower electronic states. rev-vdW-DF2's also tested for a magnet, and the other methods have spin only where it found one. In a bond or a structure the slab's atoms are marked (s) and the layer's (l), and z is from the slab's highest atom under the layer alone. Atoms count as bonded within 1.22 times the sum of their covalent radii plus 0.1 Å, and hollows of different stacking aren't told apart. Wavenumbers are with the slab held still, so by the reduced mass the stretch of a bond to one of its atoms is too low, by up to about half where that atom is much the lighter. The layer is held still too, so the stretch of a heavy atom's bond to one of its light atoms can be several times too low. The layer's copies are spectators, and whatever the equation names is added to them. Every structure has that same count, which stay whole on the slab but are arranged anew, and its energy is taken against the layer alone, as its own search arranged it, which needn't be the lowest way. What is added can squeeze the spectators into the rest of a small cell, which can cost more than on a wide face at this coverage. Only a metal atom that is added, bare or in a complex, may bond to spectators, and not if one of its ligands is their like. Any other bond to one counts as another species, and so as another step. Whether such a layer would form, or last at a process's temperature, isn't tested here. Each reactant and product is at its lowest found, in a cell of its own with the whole layer. But Ru(CH2CHCHCH2)(CO)3* was sought by landing the free molecule, so a lower form may lie behind a barrier. A path may pass through such a form, and the values still count from the given one.", "the_layer_alone_in_rev-vdW-DF2": {"copies_by_their_bonds": {"C to 1 Ru (×2); C to 2 Ru; C to 3 Ru": 2, "C to 1 Ru (×2); C to 3 Ru (×2)": 1}}, "search": "The learned potential PET-MAD began 18 scans and 40 guesses with the bonds half made, tried tops in 64 further arrangements of the spectators, and refined the lowest. DFT tried 3 of its lowest paths, and a lower one may exist. Moves between sites, of the spectators too, are taken to be faster than the step.", "known_errors": ["Against 15 barriers of small molecules on Ru, Rh, Ir and NiAl, derived from measurements (three are those of functionals that match molecular beams, one of them RPBE), the mean absolute error was 0.41 eV (46% of the mean size) in rev-vdW-DF2, 0.50 (55%) in r²SCAN+rVV10, 0.35 (39%) in optB88-vdW and 0.16 (18%) in RPBE. On average rev-vdW-DF2 put the 7 from the gas 0.56 eV (77%) too low, the 5 splittings on the surface 0.29 eV (31%) too low and the 3 recombinations 0.28 eV (22%) too high. In rev-vdW-DF2, 29 differences between them of over 0.2 eV (0.87 on average) were 58% off, and 86% had the right sign. So rev-vdW-DF2 missed our pass mark (0.2 eV and 25%, with differences under 50% off and 85% right in sign). RPBE met it. Trends between faces are barely tested. No measured case had a halogen, a precursor or a large ligand, or was on Mo or a silicide.", "In all 26 whole reactions that were checked against tabulated enthalpies (of metal halides, carbonyls and RuO₄), all four methods put the way from the gaseous precursor to the film too far uphill, by a mean 1.6 to 1.9 eV a molecule (47% to 57% of the mean size). Their spread doesn't show this error, and how it's shared among the steps is unknown.", "That check is of clean faces. Among spectators only two values were checked, water's binding among O on Ru and CO's barrier to burning among O on Rh (with 0.44 of a layer, against the measured 0.5), and the mean absolute error was 0.18 eV (20% of the mean size) in rev-vdW-DF2, 0.33 (37%) in r²SCAN+rVV10, 0.18 (21%) in optB88-vdW and 0.27 (30%) in RPBE. These are too few for a pass.", "A lower arrangement may exist. A fragment that is no step's reactant has seldom had such a start.", "Of 161 random states and tops on covered faces, a search twice as long from another seed found one lower by over 0.1 eV for 29 (18%), by 1.12 eV at most, and only a higher one for 25. It found one for 1 of the 2 that had none.", "In 14 random cases with no spin in the narrower cells, VASP's r²SCAN+rVV10 gave the saddles' heights over their two ends within 0.008 eV of this program's on average (1.0% of their mean size), and 0.04 eV at worst."], "outcome": "The top is a saddle that was converged on DFT's forces, with a negative curvature along its mode. DFT relaxations from its two sides gave the structures before and after it. Those could stop at 0.05 eV/Å, so either may be a shelf and no true minimum.", "top_above_the_reactants_eV": {"covered": {"rev-vdW-DF2": 0.52, "r²SCAN+rVV10": 0.63, "optB88-vdW": 0.33, "RPBE": 0.18, "range": "0.45 eV, 108% of their mean size (0.30 eV without RPBE)"}, "clean": {"r²SCAN+rVV10": 0.76, "RPBE": 0.67}}, "top_above_the_free_molecule_eV": {"covered": {"rev-vdW-DF2": -3.48, "r²SCAN+rVV10": -3.96, "optB88-vdW": -3.56, "RPBE": -0.84, "range": "3.12 eV, 105% of their mean size (0.48 eV without RPBE)", "signs": "agree"}, "clean": {"rev-vdW-DF2": -3.53, "r²SCAN+rVV10": -4.12, "optB88-vdW": -3.3, "RPBE": -0.94}}, "rise_of_the_top_from_the_clean_face_eV": {"r²SCAN+rVV10": 0.16, "optB88-vdW": -0.26, "RPBE": 0.09, "signs": "differ"}, "entrance": "PET-MAD pressed the molecule through the layer onto the slab and lifted it off in several ways, and DFT relaxed only the highest point of the lowest one or two, with the height of its centre held and springs that keep its bonds from stretching far, which can raise it. A point whose layer then moved by over 0.8 Å is passed over, so the easiest way in may be lower. It lay 2.5 Å from the slab, and at -0.56 eV against the free molecule in rev-vdW-DF2. So no clear barrier over the gas was seen, but the potential may hide one further in.", "rates": {"about": "By transition-state theory, at kT/h over the highest in free energy of the top and the two sides, with no tunnelling, diffusion or count of equivalent paths. Where two fragments meet, a constant is per site, and is to be multiplied by both coverages. The adsorbate's atoms vibrate harmonically on a rigid slab, with imaginary modes and those under 50 cm⁻¹ raised to that, which understates the entropy of what is loosely bound. They leave out the layer's own vibrations and the entropy of its arrangements. The products apart have no energy here, so no rise to them is counted.", "°C": [200, 300, 400], "forward": {"rev-vdW-DF2_zero_point_change_to_the_top_eV": -0.03, "rev-vdW-DF2_prefactor_over_the_top_at_300_°C_per_s": "1.6e+13", "log10_rate_constant_per_s": {"rev-vdW-DF2": [7.9, 8.8, 9.5], "r²SCAN+rVV10": [6.7, 7.9, 8.8], "optB88-vdW": [9.9, 10.5, 11.0], "RPBE": [11.5, 11.8, 12.1], "range": [4.8, 3.9, 3.3], "range_without_RPBE": [3.2, 2.6, 2.2]}}, "from_the_gas": {"about": "Of an ideal gas that is trapped at every collision, and then either leaves or takes this step, on 15 sites a nm². It assumes a free way to where the path begins, which may be a ready hole in the layer, so the real chance may be orders of magnitude lower.", "collisions_per_site_and_s_at_10_Pa": [5200.0, 4700.0, 4400.0], "log10_chance_per_collision_if_the_way_in_is_free": {"rev-vdW-DF2": [0.0, 0.0, 0.0], "r²SCAN+rVV10": [0.0, 0.0, 0.0], "optB88-vdW": [0.0, 0.0, 0.0], "RPBE": [0.0, 0.0, -0.2], "range": [0.0, 0.0, 0.2], "range_without_RPBE": [0.0, 0.0, 0.0]}}}, "in_rev-vdW-DF2": {"apart": {"Ru(CH2CHCHCH2)(CO)3*": "Ru to 3 Ru; C to 1 Ru (×3); C to 3 Ru (×2); H to 1 Ru"}, "along_the_path": {"before": {"eV_against_the_top_on_the_structures_mesh": -0.32, "parting_Ru1–O17_Å": 2.25, "bonded": "Ru to 3 Ru; C to 1 Ru (×3); C to 3 Ru (×2)"}, "top": {"eV_against_the_top_on_the_structures_mesh": 0.0, "parting_Ru1–O17_Å": 3.44, "bonded": "Ru to 3 Ru; C to 1 Ru (×3); C to 3 Ru; C to 2 Ru"}, "after": {"eV_against_the_top_on_the_structures_mesh": -0.03, "parting_Ru1–O17_Å": 4.04, "bonded": "Ru to 3 Ru; C to 1 Ru (×3); C to 3 Ru (×2)"}}, "at_the_top": {"bonds_to_the_slab_Å": {"Ru1–Ru(s)": [2.52, 2.64, 2.73], "C7–Ru(s)": [2.21], "C9–Ru(s)": [2.21, 2.37, 2.49], "C12–Ru(s)": [2.0], "C14–Ru(s)": [1.95], "C16–Ru(s)": [2.02, 2.05]}, "own_bonds_Å": {"Ru1–C2": 2.19, "Ru1–C5": 2.38, "C2–C5": 1.4, "C5–C7": 1.45, "C7–C9": 1.46, "Ru1–C12": 1.99, "C12–O13": 1.2, "Ru1–C14": 2.08, "C14–O15": 1.2, "C16–O17": 1.2}, "bader_charge_e": -1.4, "bader_charges_e": {"Ru1": 0.46, "C2": -0.15, "C5": -0.07, "C7": -0.09, "C9": -0.26, "C12": 0.67, "O13": -1.14, "C14": 0.64, "O15": -1.11, "C16": 0.59, "O17": -1.12}, "work_function_eV": {"the_layer_alone": 4.05, "with_it": 4.3}, "wavenumbers_cm-1": "39i 69 83 95 103 131 147 164 183 188 195 217 250 291 305 321 329 347 368 373 397 400 425 444 448 473 501 647 697 821 860 880 899 981 1003 1118 1194 1199 1268 1297 1407 1469 1655 1668 1704 2694 2749 3001 3010 3014 3098", "to_the_nearest_spectators_Å": ["H10–H(l) 2.04", "O13–H(l) 2.46", "O15–H(l) 2.56"], "structure_Å": "Ru1 0.00 0.00 2.10; C2 -1.20 0.40 3.88; H3 -1.17 -0.54 4.44; H4 -0.77 1.28 4.38; C5 -2.18 0.56 2.88; H6 -2.84 -0.28 2.64; C7 -2.46 1.83 2.26; H8 -1.82 2.65 2.59; C9 -3.75 2.25 1.74; H10 -3.95 3.33 1.95; H11 -4.65 1.65 2.05; C12 0.63 1.88 2.01; O13 1.04 2.62 2.87; C14 1.79 -1.05 1.98; O15 2.32 -1.44 2.98; C16 -1.07 -3.18 1.50; O17 -1.10 -3.20 2.71; Ru(s) 0.29 1.64 0.05; Ru(s) 1.65 -0.77 0.06; Ru(s) -1.12 -0.69 -0.06; Ru(s) -2.46 1.63 0.06; Ru(s) -5.15 1.58 -0.06; Ru(s) -3.82 3.94 -0.09; Ru(s) -2.45 -3.06 0.00; Ru(s) 0.23 -3.09 -0.03; H(l) -4.99 4.99 2.53; H(l) 1.79 4.89 2.29; H(l) 4.39 -0.16 2.17"}}, "notes_on_the_results": {"doubts": ["Ru(CH2CHCHCH2)(CO)3* has a ligand that touches its Ru only by another atom than the usual C, which is 2.65 Å away.", "Ru(CH2CHCHCH2)(CO)3* on the clean face has a ligand that touches its Ru only by another atom than the usual C, which is 2.66 Å away."]}, "run_times": ["a search for a fragment's layers with the learned potential PET-MAD (180 atoms): 3,199 s on 16 vCPUs (AMD EPYC).", "anneals by molecular dynamics, and relaxations with a learned potential, and not DFT (130 atoms): 150 s on one shared H100.", "relaxations with a learned potential, and not DFT (130 atoms): 1 s on one shared H100.", "rev-vdW-DF2 relaxation of a slab in our DFT code, 4 runs (130 atoms): 238 to 785 s each on 16 vCPUs (AMD EPYC, Intel Xeon).", "rev-vdW-DF2 single point on a slab in our DFT code, with a search for lower electronic states, 3 runs (130 to 147 atoms): 56 to 1,521 s each on 16 vCPUs (AMD EPYC, Intel Xeon).", "a search for a fragment's poses with the learned potential PET-MAD (117 atoms): 2,322 s on 16 vCPUs (AMD EPYC).", "a search for a step's saddles with the learned potential PET-MAD, 2 runs (117 to 147 atoms): 2,323 to 5,915 s each on 16 vCPUs (AMD EPYC, Intel Xeon).", "a search for a fragment's poses among spectators with the learned potential PET-MAD (147 atoms): 1,769 s on 16 vCPUs (AMD EPYC).", "rev-vdW-DF2 search for a saddle and its ends in our DFT code, with the learned potential PET-MAD choosing the steps (147 atoms): 1,938 s on 16 vCPUs (AMD EPYC).", "r²SCAN+rVV10 single point on a slab in our DFT code, with a search for lower electronic states, 2 runs (130 to 147 atoms): 395 to 566 s each on 16 vCPUs (AMD EPYC).", "optB88-vdW single point on a slab in our DFT code, with a search for lower electronic states, 2 runs (130 to 147 atoms): 168 to 191 s each on 16 vCPUs (AMD EPYC, Intel Xeon).", "RPBE single point on a slab in our DFT code, with a search for lower electronic states, 2 runs (130 to 147 atoms): 83 to 113 s each on 16 vCPUs (AMD EPYC).", "rev-vdW-DF2 force constants of an adsorbate by finite differences in our DFT code, 3 runs (147 atoms): 1,902 to 4,725 s each on 16 vCPUs (AMD EPYC, Intel Xeon)."]}